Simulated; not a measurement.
{"material": "Co(0001) on GaN(11−20) (wurtzite structure)", "family": "metal films on covalent crystals", "design": {"metal": "Co(0001)", "substrate": "GaN(11-20)"}, "interface": "Co(0001) on GaN(11−20) (wurtzite structure)", "metal_structure": "hcp", "model": "A clean film on a clean face, at 0 K. It is strained to a common cell with at least six of its atoms to a layer, and never to a smaller one or a multiple of that, even where the two lattices match, so it usually meets the face at many different sites. The work of adhesion is the work to part them, or twice the metal's surface energy if that is less. The contact angle follows from it by the Young–Dupré equation.", "method": "r²SCAN+rVV10 with PAW at 450 eV, in the DFT code. The learned potential PET-MAD searched for the face's reconstruction and the film's placing, and DFT relaxed the lowest that it found, with the ceramic's lower half held and the film's outer layers rigid. There is no dipole correction. Each material's crystal and surface energy, and an insulator's band edges, were calculated once beforehand, and aren't among this design's timed runs.", "check_against_measurements": {"summary": "This method failed its check. The work of adhesion was compared with published wetting, mostly read at second hand. Nearly all is of liquid drops, whose works were divided by 0.78, the median ratio of the liquids' measured tensions to the calculated surface energies. On 27 pairs, changes were 0.65 J/m² off, where 0.45 was allowed and predicting none gives 0.61, and the values were 0.7 J/m² too high on average, perhaps because the measured faces were oxidised. Changes of metal on one crystal were 0.44 off, against 0.70, and changes of crystal 0.92, against 0.36. The angle was not scored, and the height and the barrier are unchecked. Only six of the listed crystals were compared, and no film of Sb, Bi or a compound.", "properties": {}}, "warnings": ["The pair was screened for reactions by a potential with no spin, which can miss this metal's."], "work_of_adhesion_J_per_m2": 2.2, "work_to_part_J_per_m2": 2.2, "work_to_part_before_sides_relax_J_per_m2": 3.13, "work_to_part_by_PET_MAD_J_per_m2": 2.48, "given_back_as_sides_relax_J_per_m2": {"film": 0.36, "ceramic": 0.57}, "contact_angle_degrees": 98, "metal_surface_energy_J_per_m2": 2.55, "ceramic_surface_energy_mean_of_both_faces_J_per_m2": 2.18, "first_layer_above_highest_ceramic_atom_angstrom": 1.86, "first_layer_to_nearest_ceramic_atom": {"Co–Ga": {"least_angstrom": 2.36, "mean_angstrom": 2.57, "film_atoms": 16, "film_atoms_near_the_least": 14, "near_means_within_angstrom": 0.35}, "Co–N": {"least_angstrom": 1.93, "mean_angstrom": 2.45, "film_atoms": 16, "film_atoms_near_the_least": 8, "near_means_within_angstrom": 0.35}}, "in_the_top_angstrom_of_a_cell_of_the_bare_face": "2 N and 2 Ga", "area_angstrom2": 85.4, "film_principal_strains": [0.0494, -0.0334], "angle_as_laid_between_film_shortest_in_plane_bond_and_face_shortest_repeat_degrees": 0.0, "k_mesh": [5, 2, 1], "electron_barrier_with_HSE06_edges_eV": 1.21, "ceramic_HSE06_gap_on_its_mesh_eV": 3.25, "barrier_range_over_the_middle_atoms_eV": 0.15, "barrier_definition": "The bulk's HSE06 conduction edge, lined up on the electrostatic potential at the slab's middle atoms, less the slab's r²SCAN+rVV10 Fermi level. The range is the span of those atoms' line-ups. That span is between single sites of a thin, relaxed slab, and isn't the mean's error. In 173 test designs the innermost atoms alone moved the mean by at most about 0.25 eV.", "bulk_HSE06_and_r2SCAN_edges_seconds_on_16_CPUs": 12, "structure_relaxed_by_PET_MAD": {"cell_angstrom": [[0.0, 5.173, 0.0], [-16.504, 0.0, 0.0], [0.0, 0.0, 26.705]], "elements": ["Ga", "Ga", "Ga", "Ga", "Ga", "Ga", "N", "N", "N", "N", "N", "N", "Ga", "Ga", "Ga", "N", "N", "N", "Ga", "Ga", "Ga", "N", "N", "N", "Ga", "Ga", "Ga", "Ga", "Ga", "Ga", "N", "N", "N", "N", "N", "N", "Ga", "Ga", "Ga", "Ga", "Ga", "Ga", "N", "N", "N", "N", "N", "N", "Ga", "Ga", "Ga", "Ga", "Ga", "Ga", "N", "N", "N", "N", "N", "N", "Ga", "Ga", "Ga", "N", "N", "N", "Ga", "Ga", "Ga", "N", "N", "N", "Co", "Co", "Co", "Co", "Co", "Co", "Co", "Co", "Co", "Co", "Co", "Co", "Co", "Co", "Co", "Co", "Co", "Co", "Co", "Co", "Co", "Co", "Co", "Co", "Co", "Co", "Co", "Co", "Co", "Co", "Co", "Co", "Co", "Co", "Co", "Co", "Co", "Co", "Co", "Co", "Co", "Co", "Co", "Co", "Co", "Co", "Co", "Co", "Co", "Co", "Co", "Co", "Co", "Co", "Co", "Co", "Co", "Co", "Co", "Co", "Co", "Co", "Co", "Co"], "positions_angstrom": [[-3.49, 5.05, 5.707], [-8.991, 5.05, 5.707], [-14.493, 5.05, 5.707], [-2.012, 2.463, 5.707], [-7.513, 2.463, 5.707], [-13.014, 2.463, 5.707], [-3.68, 3.239, 5.5], [-9.181, 3.239, 5.5], [-14.682, 3.239, 5.5], [-1.822, 0.653, 5.5], [-7.324, 0.653, 5.5], [-12.825, 0.653, 5.5], [-4.595, 2.587, 7.051], [-10.097, 2.587, 7.051], [-15.598, 2.587, 7.051], [-4.59, 0.642, 7.08], [-10.091, 0.642, 7.08], [-15.593, 0.642, 7.08], [-0.906, 0.001, 7.051], [-6.408, 0.001, 7.051], [-11.909, 0.001, 7.051], [-0.912, 3.228, 7.08], [-6.413, 3.228, 7.08], [-11.914, 3.228, 7.08], [-3.668, 5.164, 8.689], [-9.169, 5.164, 8.689], [-14.67, 5.164, 8.689], [-1.834, 2.578, 8.689], [-7.335, 2.578, 8.689], [-12.837, 2.578, 8.689], [-3.668, 3.215, 8.689], [-9.169, 3.215, 8.689], [-14.67, 3.215, 8.689], [-1.834, 0.629, 8.689], [-7.335, 0.629, 8.689], [-12.837, 0.629, 8.689], [-0.912, 5.124, 10.232], [-6.415, 5.208, 10.276], [-11.919, 5.158, 10.272], [-4.583, 2.572, 10.274], [-10.089, 2.621, 10.277], [-15.589, 2.538, 10.234], [-0.902, 3.183, 10.28], [-6.416, 3.254, 10.347], [-11.927, 3.214, 10.268], [-4.577, 0.628, 10.269], [-10.086, 0.667, 10.351], [-15.6, 0.597, 10.282], [-3.634, -0.054, 11.826], [-9.156, 0.138, 11.98], [-14.738, -0.087, 11.863], [-1.767, 2.496, 11.856], [-7.343, 2.728, 11.976], [-12.866, 2.532, 11.827], [-3.591, 3.19, 11.823], [-9.166, 3.347, 11.852], [-14.707, 3.15, 11.84], [-1.794, 0.562, 11.836], [-7.338, 0.762, 11.852], [-12.914, 0.604, 11.82], [-4.108, 2.512, 13.52], [-10.078, 3.009, 13.469], [-15.49, 2.468, 13.445], [-4.53, 0.655, 13.322], [-9.614, 0.6, 13.999], [-15.559, 0.452, 13.588], [-1.016, 5.05, 13.441], [-6.41, 5.604, 13.463], [-12.388, 5.09, 13.508], [-0.944, 3.029, 13.576], [-6.893, 3.19, 13.963], [-11.959, 3.235, 13.323], [-10.306, 6.954, 15.373], [-24.729, 5.803, 15.239], [-14.394, 7.199, 15.489], [-12.43, 5.902, 15.566], [-10.311, 9.794, 15.307], [-24.782, 8.378, 15.222], [-18.546, 7.292, 15.1], [-16.465, 5.901, 15.398], [-14.491, 9.848, 15.105], [-12.369, 8.362, 15.249], [-22.715, 7.218, 15.295], [-20.674, 5.763, 15.253], [-18.613, 9.802, 15.495], [-16.564, 8.488, 15.396], [-22.747, 9.528, 15.353], [-20.6, 8.514, 15.583], [-11.749, 7.217, 17.309], [-9.682, 5.825, 17.354], [-15.88, 7.203, 17.306], [-13.866, 5.824, 17.325], [-11.73, 9.691, 17.282], [-9.699, 8.431, 17.244], [-19.988, 7.075, 17.246], [-17.923, 5.929, 17.251], [-15.89, 9.729, 17.276], [-13.799, 8.533, 17.219], [-24.138, 7.135, 17.26], [-22.071, 5.843, 17.24], [-20.008, 9.832, 17.352], [-17.989, 8.433, 17.297], [-24.148, 9.722, 17.27], [-22.08, 8.42, 17.349], [-10.342, 7.154, 19.202], [-24.783, 5.861, 19.202], [-14.468, 7.154, 19.202], [-12.405, 5.861, 19.202], [-10.342, 9.741, 19.202], [-24.783, 8.448, 19.202], [-18.594, 7.154, 19.202], [-16.531, 5.861, 19.202], [-14.468, 9.741, 19.202], [-12.405, 8.448, 19.202], [-22.72, 7.154, 19.202], [-20.657, 5.861, 19.202], [-18.594, 9.741, 19.202], [-16.531, 8.448, 19.202], [-22.72, 9.741, 19.202], [-20.657, 8.448, 19.202], [-11.717, 7.154, 21.205], [-9.654, 5.861, 21.205], [-15.844, 7.154, 21.205], [-13.78, 5.861, 21.205], [-11.717, 9.741, 21.205], [-9.654, 8.448, 21.205], [-19.97, 7.154, 21.205], [-17.906, 5.861, 21.205], [-15.844, 9.741, 21.205], [-13.78, 8.448, 21.205], [-24.096, 7.154, 21.205], [-22.033, 5.861, 21.205], [-19.97, 9.741, 21.205], [-17.906, 8.448, 21.205], [-24.096, 9.741, 21.205], [-22.033, 8.448, 21.205]]}, "structure_relaxed_by_DFT": {"cell_angstrom": [[0.0, 5.173, 0.0], [-16.504, 0.0, 0.0], [0.0, 0.0, 26.705]], "elements": ["Ga", "Ga", "Ga", "Ga", "Ga", "Ga", "N", "N", "N", "N", "N", "N", "Ga", "Ga", "Ga", "N", "N", "N", "Ga", "Ga", "Ga", "N", "N", "N", "Ga", "Ga", "Ga", "Ga", "Ga", "Ga", "N", "N", "N", "N", "N", "N", "Ga", "Ga", "Ga", "Ga", "Ga", "Ga", "N", "N", "N", "N", "N", "N", "Ga", "Ga", "Ga", "Ga", "Ga", "Ga", "N", "N", "N", "N", "N", "N", "Ga", "Ga", "Ga", "N", "N", "N", "Ga", "Ga", "Ga", "N", "N", "N", "Co", "Co", "Co", "Co", "Co", "Co", "Co", "Co", "Co", "Co", "Co", "Co", "Co", "Co", "Co", "Co", "Co", "Co", "Co", "Co", "Co", "Co", "Co", "Co", "Co", "Co", "Co", "Co", "Co", "Co", "Co", "Co", "Co", "Co", "Co", "Co", "Co", "Co", "Co", "Co", "Co", "Co", "Co", "Co", "Co", "Co", "Co", "Co", "Co", "Co", "Co", "Co", "Co", "Co", "Co", "Co", "Co", "Co", "Co", "Co", "Co", "Co", "Co", "Co"], "positions_angstrom": [[-3.49, 5.05, 5.707], [-8.991, 5.05, 5.707], [-14.493, 5.05, 5.707], [-2.012, 2.463, 5.707], [-7.513, 2.463, 5.707], [-13.014, 2.463, 5.707], [-3.68, 3.239, 5.5], [-9.181, 3.239, 5.5], [-14.682, 3.239, 5.5], [-1.822, 0.653, 5.5], [-7.324, 0.653, 5.5], [-12.825, 0.653, 5.5], [-4.595, 2.587, 7.051], [-10.097, 2.587, 7.051], [-15.598, 2.587, 7.051], [-4.59, 0.642, 7.08], [-10.091, 0.642, 7.08], [-15.593, 0.642, 7.08], [-0.906, 0.001, 7.051], [-6.408, 0.001, 7.051], [-11.909, 0.001, 7.051], [-0.912, 3.228, 7.08], [-6.413, 3.228, 7.08], [-11.914, 3.228, 7.08], [-3.668, 5.164, 8.689], [-9.169, 5.164, 8.689], [-14.67, 5.164, 8.689], [-1.834, 2.578, 8.689], [-7.335, 2.578, 8.689], [-12.837, 2.578, 8.689], [-3.668, 3.215, 8.689], [-9.169, 3.215, 8.689], [-14.67, 3.215, 8.689], [-1.834, 0.629, 8.689], [-7.335, 0.629, 8.689], [-12.837, 0.629, 8.689], [-0.913, 5.146, 10.264], [-6.413, 5.176, 10.263], [-11.922, 5.163, 10.267], [-4.581, 2.579, 10.267], [-10.089, 2.59, 10.266], [-15.592, 2.559, 10.263], [-0.92, 3.198, 10.29], [-6.408, 3.229, 10.284], [-11.92, 3.22, 10.254], [-4.583, 0.636, 10.256], [-10.094, 0.642, 10.284], [-15.584, 0.61, 10.29], [-3.663, -0.008, 11.847], [-9.177, 0.033, 11.895], [-14.672, -0.045, 11.894], [-1.829, 2.545, 11.898], [-7.323, 2.62, 11.897], [-12.841, 2.574, 11.847], [-3.649, 3.229, 11.848], [-9.136, 3.263, 11.824], [-14.676, 3.186, 11.854], [-1.829, 0.604, 11.854], [-7.363, 0.677, 11.82], [-12.852, 0.637, 11.851], [-4.587, 2.638, 13.418], [-10.01, 2.676, 13.416], [-15.54, 2.5, 13.438], [-4.668, 0.694, 13.298], [-10.011, 0.674, 13.552], [-15.579, 0.522, 13.516], [-0.964, 5.088, 13.436], [-6.498, 5.261, 13.409], [-11.896, 5.211, 13.41], [-0.921, 3.118, 13.517], [-6.484, 3.249, 13.55], [-11.834, 3.272, 13.289], [-10.364, 7.136, 15.65], [-24.772, 5.885, 15.255], [-14.396, 7.319, 15.595], [-12.519, 5.883, 15.63], [-10.299, 9.811, 15.452], [-24.777, 8.482, 15.276], [-18.548, 7.282, 15.109], [-16.45, 5.971, 15.519], [-14.504, 9.862, 15.092], [-12.406, 8.477, 15.15], [-22.784, 7.22, 15.404], [-20.635, 5.87, 15.157], [-18.644, 9.926, 15.592], [-16.576, 8.528, 15.528], [-22.7, 9.675, 15.621], [-20.516, 8.477, 15.635], [-11.97, 7.256, 17.438], [-9.863, 5.876, 17.49], [-16.045, 7.264, 17.468], [-14.04, 5.884, 17.454], [-11.897, 9.741, 17.406], [-9.843, 8.487, 17.45], [-20.201, 7.145, 17.437], [-18.087, 6.0, 17.406], [-16.096, 9.812, 17.439], [-13.984, 8.59, 17.419], [-24.328, 7.194, 17.302], [-22.281, 5.908, 17.429], [-20.221, 9.854, 17.458], [-18.178, 8.481, 17.406], [-24.339, 9.787, 17.349], [-22.243, 8.445, 17.502], [-10.255, 7.209, 19.452], [-24.696, 5.916, 19.452], [-14.381, 7.209, 19.452], [-12.318, 5.916, 19.452], [-10.255, 9.795, 19.452], [-24.696, 8.502, 19.452], [-18.507, 7.209, 19.452], [-16.444, 5.916, 19.452], [-14.381, 9.795, 19.452], [-12.318, 8.502, 19.452], [-22.633, 7.209, 19.452], [-20.57, 5.916, 19.452], [-18.507, 9.795, 19.452], [-16.444, 8.502, 19.452], [-22.633, 9.795, 19.452], [-20.57, 8.502, 19.452], [-11.63, 7.209, 21.456], [-9.567, 5.916, 21.456], [-15.756, 7.209, 21.456], [-13.693, 5.916, 21.456], [-11.63, 9.795, 21.456], [-9.567, 8.502, 21.456], [-19.882, 7.209, 21.456], [-17.819, 5.916, 21.456], [-15.756, 9.795, 21.456], [-13.693, 8.502, 21.456], [-24.008, 7.209, 21.456], [-21.946, 5.916, 21.456], [-19.882, 9.795, 21.456], [-17.819, 8.502, 21.456], [-24.008, 9.795, 21.456], [-21.946, 8.502, 21.456]]}, "run_times": ["search of a film's placings with PET-MAD (136 atoms): 104 s on 16 vCPUs (AMD EPYC).", "r²SCAN+rVV10 relaxation of a slab (136 atoms): 2,778 s on 60 vCPUs (AMD EPYC).", "r²SCAN+rVV10 relaxation of a slab, 5 runs (64 to 72 atoms): 180 to 4,862 s each on 16 vCPUs (AMD EPYC, Intel Xeon).", "r²SCAN+rVV10 levels of a slab (136 atoms): 218 s on 60 vCPUs (AMD EPYC)."]}